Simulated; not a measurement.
{"formula": "LaHfSe3", "space_group": "C2/m", "property": "magnetic ground state among collinear orders", "method": {"name": "r²SCAN+rVV10", "program": "dft", "known_error": "On metals with no moment on V to Ni or in an f shell in our tests, it told rightly whether a magnet has a net moment or is an antiferromagnet in 4 of 7, gave moments to 7 of 18 that have no magnetic order, and made weak magnets' moments several times too large. Its competing phases and elements may have used any of our builds. Put on one zero, their energies agreed within 0.13 meV per atom in nine of ten, but about one magnetic run in fifty ended in another state."}, "notes": ["The moments are spins alone, and a site's is that within a sphere whose radius is about 0.4 of its atom's shortest bond.", "The values with spin–orbit coupling rest on a further run, with no atom moved and the spins started along c. All the others leave it out."], "caution": "Some of these results are doubtful; see the notes after them.", "values": {"magnetic_order": "antiferromagnetic", "kind_of_order_is_decided_in_this_method": false, "net_moment_μB_per_formula_unit": 0.0, "site_moments_μB": {"Hf": [0.21, -0.21]}, "with_spin_orbit": {"sizes_of_spin_moments_μB": {"Hf": 0.21}}, "without_it_on_the_same_k_points": {"sizes_of_spin_moments_μB": {"Hf": 0.22}}, "list_of_orders": [{"order": "the ground state's order (spins opposed in none of the Hf–Hf pairs at 6.36 Å, none at 6.59 Å and all at 6.78 Å)", "energy_meV_per_magnetic_atom": -2.9}, {"order": "parallel spins", "energy_meV_per_magnetic_atom": 0}, {"order": "spins opposed in all of the Hf–Hf pairs at 6.36 Å, none at 6.59 Å and none at 6.78 Å", "energy_meV_per_magnetic_atom": 0.1}, {"order": "spins opposed in all of the Hf–Hf pairs at 6.36 Å, none at 6.59 Å and all at 6.78 Å", "energy_meV_per_magnetic_atom": 2.0}]}, "structure": {"cell": {"a": 15.034, "b": 3.921, "c": 8.707, "beta": 91.14}, "sites": [["La", "4i", 0.1075, 0, 0.4066], ["Hf", "4i", 0.3066, 0, 0.1421], ["Se", "4i", 0.1349, 0, 0.0406], ["Se", "4i", 0.2486, 0, 0.6679], ["Se", "4i", 0.4528, 0, 0.3257]], "relaxed_in": "r²SCAN+rVV10", "starting_structure": "a calculated one from the Alexandria database"}, "ground_state": {"method": "r²SCAN+rVV10", "program": "dft", "energy_above_hull_meV_per_atom": 87}, "notes_on_the_results": {"notes": ["By their coarse meshes of k-points, the list's energies can be several meV off.", "The magnetic order is undecided, since the lowest states are too close to rank with confidence. One of them has a net moment of 0.5 μB per formula unit, and the values are for another. Spins are parallel out to 6.59 Å, and opposed in all of the Hf–Hf pairs at 6.78 Å and in none at 7.48 Å. The spins form (001) layers 2.5 to 6.2 Å apart, two up and two down. DFT often gives a metal weak moments that the real one lacks, so this one's may not be real.", "This is the lowest state found from 12 collinear starts. The list's distances and energies, per Hf, are from rougher runs with fewer k-points, on the structure relaxed from parallel spins. With the full k-points, and relaxed only where that promised a gain, this state lies 1.2 meV per Hf below parallel spins. Relaxing this order promised next to no gain, so its structure is the one to which the parallel start relaxed. The list leaves out further states, from +8.8 up."]}}